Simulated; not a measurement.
{"formula": "Li4TeO5", "space_group": "P-1", "property": "refractive index and optical absorption", "method": {"name": "r²SCAN by independent particles, moved to HSE06's gap, without excitons, local fields, phonons or spin–orbit coupling", "program": "dft", "known_error": "In our tests on 54 crystals with direct gaps over 1.2 eV, it missed the refractive index measured below the gap by 3% on average, while Abbe numbers were about a quarter too high, and absorption near the edge was often only half the measured."}, "notes": ["If p, d or f levels of Te form a band edge, spin–orbit coupling mixes them, which can brighten a weak or forbidden transition, though not one that parity forbids, and can shrink the spread between polarisations.", "The remaining notes are on the crystal's structure and ground state.", "The gap in r²SCAN is typically 20 to 30% too narrow, by our tests."], "values": {"refractive_index_at_long_wavelengths": 1.78, "electronic_permittivity": 3.17, "refractive_index_at_589_nm": 1.8, "refractive_index_at_589_nm_by_polarisation": {"at 33° from b": 1.79, "at 37° from a": 1.81, "at 41° from c": 1.82}, "birefringence_at_long_wavelengths": 0.03, "birefringence_at_589_nm": 0.033, "abbe_number": 48, "onset_of_direct_absorption_at_1_per_μm_eV": 5.29, "onset_above_band_gap_eV": 0.39, "onset_of_direct_absorption_at_10_per_μm_eV": 5.65, "direct_absorption_at_589_nm_per_μm": 0, "efficiency_of_an_ideal_solar_cell_0.5_μm_thick_by_direct_absorption_percent": 0.0}, "structure": {"cell": {"a": 5.1, "b": 5.162, "c": 7.749, "alpha": 107.7, "beta": 101.99, "gamma": 101.72}, "sites": [["Li", "1a", 0, 0, 0], ["Li", "1f", 0.5, 0, 0.5], ["Li", "2i", 0.0739, 0.196, 0.6813], ["Li", "2i", 0.2043, 0.3861, 0.3961], ["Li", "2i", 0.271, 0.6058, 0.1127], ["Te", "2i", 0.3911, 0.7893, 0.788], ["O", "2i", 0.0755, 0.6101, 0.847], ["O", "2i", 0.1636, 0.817, 0.5725], ["O", "2i", 0.2812, 0.0097, 0.2494], ["O", "2i", 0.3677, 0.1688, 0.9561], ["O", "2i", 0.449, 0.4384, 0.6694]], "relaxed_in": "r²SCAN", "starting_structure": "a measured one from the Crystallography Open Database"}, "ground_state": {"method": "r²SCAN", "program": "dft", "energy_above_hull_meV_per_atom": 0, "magnetic_order": "none"}, "notes_on_the_results": {"notes": ["Every transition is moved up by 1.15 eV, which makes the least direct gap 5.08 eV, as in HSE06. The band gap in HSE06 is 4.90 eV, and without phonons nothing is absorbed between the two.", "The transition across r²SCAN's least direct gap, at Γ, is forbidden or nearly so: its Kane energy 2|p|²/m is under 0.01 eV. The first transition at that point whose mean Kane energy is 1 eV or more lies 0.22 eV higher.", "Some polarisation reaches 1 per μm at 5.26 eV, and at 5.38 eV all of them do, a spread of 0.13 eV. The first polarisation lies at 17° from b and the last at 22° from a, 88° apart.", "Up to 12 eV, the mean ε₂, smoothed, has peaks of 1.6 at 6.5 eV and 6.1 at 10.6 eV.", "The onsets share the error of HSE06's gap. In our tests on crystals other than halides to which it gave 4 to 6 eV, HSE06 missed 14 measured band gaps by 0.4 eV on average, nearly always too narrow, and 28 edges of absorption by as much, either way."]}, "run_times": {"this_property": ["HSE06 single point with band energies (20 atoms, 40 k-points, bands at 5 k-points): 20 s on 16 vCPUs (AMD EPYC).", "r²SCAN single point with independent-particle optics, 2 runs (20 atoms, 120 k-points): 10 s (1 k-point for the optics, 30 empty bands) and 2.1 min (47 empty bands) on 16 vCPUs (AMD EPYC).", "Together these used 42 vCPU-minutes."]}}